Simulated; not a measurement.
{"formula": "Y2Pt2Sn", "space_group": "P4/mbm", "property": "relaxed structure and formation energy", "method": {"name": "r²SCAN", "program": "our DFT code", "known_error": "On alloys and other crystals with few anions or none in our tests, it missed measured formation enthalpies by 0.05 eV per atom and volumes by 1.5% on average. Its competing phases and elements may have used any of our builds. Put on one zero, their energies agreed within 0.13 meV per atom in nine of ten, but about one magnetic run in fifty ended in another state."}, "notes": ["A learned potential took the relaxation's first steps, and DFT finished it. No distortion of lower symmetry was looked for, except any that an order of spins or orbitals brings, so the crystal may be unstable against one.", "The values with spin–orbit coupling rest on a further run, with no atom moved. All the others leave it out. In our tests on six compounds, our DFT code and VASP differed by 0.01 eV per atom on average in the coupling's effect on the formation energy.", "The hull is built from a list of measured and predicted phases of these elements, in the same method. Most of those were relaxed by a learned potential and then loosely by DFT, which in a few left the potential's cell as it was.", "In our tests the cohesive energies of 22 transition metals missed by 0.4 eV per atom on average, and a compound carries its elements' errors in proportion.", "The states at the Fermi level are averaged over about 0.1 eV.", "The formation energy is relative to hcp Y (ferromagnetic in r²SCAN, unlike the real metal; the moments lower that metal by about 40 meV per Y atom), fcc Pt and grey Sn.", "r²SCAN puts grey tin, the reference for Sn, about 0.1 eV per atom too far below white tin, the metal (against the real difference in Mehl et al., arXiv:2010.07168). So a metal's formation energy can be about 0.1 eV too high for each Sn atom, as our fit to measured intermetallics also finds, with a wide scatter. That changes its energy above the hull only where elemental Sn is a competing phase."], "values": {"formation_energy_eV_per_atom": -1.207, "energy_above_hull_meV_per_atom": 44, "cohesive_energy_eV_per_atom": 5.78, "band_gap_eV": 0.0, "states_at_fermi_level_per_eV_per_atom": 0.44, "unenhanced_sommerfeld_coefficient_mJ_per_K2_per_mol_of_atoms": 1.05, "density_g_per_cm3": 10.39, "volume_Å3_per_atom": 21.95, "magnetic_order": "none", "formation_energy_with_spin_orbit_eV_per_atom": -1.177, "band_gap_with_spin_orbit_eV": 0.0, "states_at_fermi_level_with_spin_orbit_per_eV_per_atom": 0.43, "dimensions_of_bonding": 3, "is_polar": false, "nearest_neighbours_Å": {"Pt–Pt": 2.82, "Y–Pt": 2.86, "Pt–Sn": 3.04}, "neighbours": {"Y": "6 Pt (2 at 2.86 and 4 at 2.97 Å), 4 Sn at 3.41 Å and 3 Y (2 at 3.66 and 1 at 3.74 Å)", "Pt": "1 Pt at 2.82 Å, 6 Y (2 at 2.86 and 4 at 2.97 Å) and 2 Sn at 3.04 Å", "Sn": "4 Pt at 3.04 Å, 8 Y at 3.41 Å and 2 Sn at 3.66 Å"}, "lowest_mixture_of_other_formulas": [{"formula": "YPtSn", "space_group": "P-62m", "share_of_atoms": 0.6, "formation_energy_eV_per_atom": -1.183, "structure_is_by_analogy": true}, {"formula": "YPt", "space_group": "Pnma", "share_of_atoms": 0.4, "formation_energy_eV_per_atom": -1.351, "structure_is_from": "the Materials Project"}], "energy_above_that_mixture_meV_per_atom": 44}, "structure": {"cell": {"a": 7.739, "c": 3.665}, "sites": [["Y", "4g", 0.1708, 0.6708, 0], ["Pt", "4h", 0.371, 0.871, 0.5], ["Sn", "2b", 0, 0, 0.5]], "relaxed_in": "r²SCAN", "before_relaxation": {"source": "a calculated one from the Alexandria database", "space_group": "P4/mbm", "cell": {"a": 7.777, "c": 3.689}, "sites": [["Y", "4g", 0.1702, 0.6702, 0], ["Pt", "4h", 0.3707, 0.8707, 0.5], ["Sn", "2b", 0, 0, 0.5]]}}, "notes_on_the_results": {"notes": ["Another structure of this formula, one built by analogy with a form of Y₂Ni₂Sn, in space group Immm, lies 39 meV per atom above the crystal.", "No lower state came from starting with parallel or opposed spins."]}, "run_times": {"relaxation_and_ground_state": ["The learned potential PET-MAD, first guess at the structure, which DFT may not use (10 atoms): 11 s on 4 vCPUs (Intel Xeon).", "Our DFT code, r²SCAN single point, 9 runs (10 atoms): from 9 s (160 k-points, light settings) to 30 s (160 k-points, spin-polarised, light settings) on 4 vCPUs (AMD EPYC), summing to 2.3 min.", "Our DFT code, r²SCAN single point, 3 runs (20 atoms, 96 k-points, spin-polarised, light settings): 11 to 17 s each on 16 vCPUs (AMD EPYC), summing to 40 s.", "Our DFT code, r²SCAN relaxation, 2 runs (10 atoms, 4 steps): 8 s (180 k-points) and 14 s (400 k-points) on 16 vCPUs (AMD EPYC).", "Our DFT code, r²SCAN single point with band energies (10 atoms, 275 k-points, bands at 128 k-points): 10 s on 16 vCPUs (AMD EPYC).", "Our DFT code, r²SCAN single point with density of states (10 atoms, 108 k-points, 864-point k-mesh for the density of states): 23 s on 4 vCPUs (AMD EPYC).", "Our DFT code, r²SCAN+SOC single point with density of states (10 atoms, 108 k-points, 864-point k-mesh for the density of states): 24 s on 16 vCPUs (AMD EPYC).", "Together these used 37 vCPU-minutes."]}}